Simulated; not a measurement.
{"material": "Cr(110) on KTaO₃(110) (cubic perovskite structure)", "family": "metal films on oxides and halides", "design": {"metal": "Cr(110)", "substrate": "KTaO3(110)"}, "interface": "Cr(110) on KTaO₃(110) (cubic perovskite structure)", "metal_structure": "bcc", "model": "A clean film on a clean face, at 0 K. It is strained to a common cell with at least six of its atoms to a layer, and never to a smaller one or a multiple of that, even where the two lattices match, so it usually meets the face at many different sites. The work of adhesion is the work to part them, or twice the metal's surface energy if that is less. The contact angle follows from it by the Young–Dupré equation.", "method": "r²SCAN+rVV10 with PAW at 450 eV, in our DFT code. The learned potential PET-MAD searched for the face's reconstruction and the film's placing, and DFT relaxed the lowest that it found, with the ceramic's lower half held and the film's outer layers rigid. There is no dipole correction. Each material's crystal and surface energy, and an insulator's band edges, were calculated once beforehand, and aren't among this design's timed runs.", "check_against_measurements": {"summary": "The work of adhesion was compared with published wetting, mostly read at second hand (Harding 1970, Ogino 1973, Li 1992, Gladkikh 2015, and others). Nearly all is of liquid drops, whose works were divided by 0.78, the median ratio of the liquids' measured tensions to the calculated surface energies. On 46 pairs, changes were 0.73 J/m² off, against 0.84 for predicting none, but changes of substrate alone were no better than predicting none, and Fe, Co and Ni on silica came out about 1 J/m² too low. So the least change is supported only for a change of metal. A single contact angle, fitted to all pairs, does better, at 0.60. Pairs that reacted in the laboratory were left out, though some are allowed here, such as Ti on MgO. The angle was not scored, and the height and the barrier are unchecked. Three pairs that were found later, on Y₂O₃ and BaTiO₃, were missed by 0.4 to 0.6 J/m², and leave those figures nearly as they are. Only 16 of the listed crystals were compared, so the rest are unchecked, as are films of Sb, Bi and compounds.", "properties": {"work of adhesion": {"bar": "missed, with an error in a change of 0.73 J/m² where at most 0.45 was allowed, and 73% of signs right where 80% were needed", "least_change_taken_as_resolved": "0.8 J/m²"}}, "failed": {"a work of adhesion's change between two substrates": "an error in a change of 0.68 J/m², against a bar of 0.45 and 0.60 for predicting no change"}}, "warnings": ["This face is polar, so half of its outermost plane was moved to the slab's other side. A real one may be compensated otherwise.", "A barrier below about 1 eV may be no barrier at all, since r²SCAN's Fermi level stops near its own conduction edge, which lies up to 0.8 eV below HSE06's.", "This method makes chromium far too magnetic, with 2.4 to 2.8 μB inside test films and a lattice constant of 2.945 Å in our DFT code, and 2.7 μB and 2.950 Å for the crystal in VASP, against a measured 0.62 μB and 2.884 Å (as quoted by Harris-Lee et al. 2021, arXiv:2103.02532). Held nonmagnetic, in cells of other strains, its surface energy was a quarter higher, and its work to part about 0.1 J/m² higher on three oxides and 1.0 higher on one nitride. So its values needn't be real chromium's.", "The pair was screened for reactions by a potential with no spin, which can miss this metal's.", "There is no Hubbard U, and no spin unless the metal is a magnet, so electrons that pass to the oxide's cations are poorly described."], "caution": "Some of these results are doubtful; see the notes after them.", "work_of_adhesion_J_per_m2": 1.97, "work_to_part_J_per_m2": 1.97, "work_to_part_before_sides_relax_J_per_m2": 3.51, "work_to_part_by_PET_MAD_J_per_m2": 1.7, "given_back_as_sides_relax_J_per_m2": {"film": 0.19, "ceramic": 1.35}, "contact_angle_degrees": 112, "metal_surface_energy_J_per_m2": 3.13, "ceramic_surface_energy_mean_of_both_faces_J_per_m2": 1.57, "first_layer_above_highest_ceramic_atom_angstrom": 1.28, "first_layer_to_nearest_ceramic_atom": {"Cr–O": {"least_angstrom": 1.9, "mean_angstrom": 2.24, "film_atoms": 12, "film_atoms_near_the_least": 9, "near_means_within_angstrom": 0.35}, "Cr–K": {"least_angstrom": 3.02, "mean_angstrom": 3.47, "film_atoms": 12, "film_atoms_near_the_least": 6, "near_means_within_angstrom": 0.35}, "Cr–Ta": {"least_angstrom": 2.83, "mean_angstrom": 3.3, "film_atoms": 12, "film_atoms_near_the_least": 6, "near_means_within_angstrom": 0.35}}, "in_the_top_angstrom_of_a_cell_of_the_bare_face": "1 O and 1 K", "area_angstrom2": 67.2, "film_principal_strains": [-0.0442, -0.0442], "angle_as_laid_between_film_shortest_in_plane_bond_and_face_shortest_repeat_degrees": 35.3, "k_mesh": [4, 3, 1], "ceramic_HSE06_gap_on_its_mesh_eV": 3.6, "barrier_definition": "The bulk's HSE06 conduction edge, lined up on the electrostatic potential at the slab's middle atoms, less the slab's r²SCAN+rVV10 Fermi level. The range is the span of those atoms' line-ups. That span is between single sites of a thin, relaxed slab, and isn't the mean's error. In 173 test designs the innermost atoms alone moved the mean by at most about 0.25 eV.", "bulk_HSE06_and_r2SCAN_edges_seconds_on_16_CPUs": 7, "crystals": ["KTaO₃ is indexed in Pm-3m, with a = 3.981 Å, as DFT relaxed it. It started from the Crystallography Open Database's entry 2102087, which PET-MAD relaxed first."], "structure_relaxed_by_PET_MAD": {"cell_angstrom": [[-5.63, 3.981, 0.0], [-5.63, -7.962, 0.0], [0.0, 0.0, 26.708]], "elements": ["O", "O", "O", "K", "K", "K", "Ta", "Ta", "Ta", "O", "O", "O", "O", "O", "O", "O", "O", "O", "K", "K", "K", "Ta", "Ta", "Ta", "O", "O", "O", "O", "O", "O", "O", "O", "O", "K", "K", "K", "Ta", "Ta", "Ta", "O", "O", "O", "O", "O", "O", "Cr", "Cr", "Cr", "Cr", "Cr", "Cr", "Cr", "Cr", "Cr", "Cr", "Cr", "Cr", "Cr", "Cr", "Cr", "Cr", "Cr", "Cr", "Cr", "Cr", "Cr", "Cr", "Cr", "Cr", "Cr", "Cr", "Cr", "Cr", "Cr", "Cr", "Cr", "Cr", "Cr", "Cr", "Cr", "Cr", "Cr", "Cr", "Cr", "Cr", "Cr", "Cr", "Cr", "Cr", "Cr", "Cr", "Cr", "Cr"], "positions_angstrom": [[-7.294, -1.99, 5.5], [-7.294, -5.971, 5.5], [-1.664, -1.99, 5.5], [-5.757, -3.981, 6.348], [-0.127, 0.0, 6.348], [-5.757, 0.0, 6.348], [-8.39, -1.991, 6.911], [-8.39, -5.972, 6.911], [-2.76, -1.991, 6.911], [-8.741, -3.981, 6.815], [-3.111, 0.0, 6.815], [-3.111, -3.981, 6.815], [-7.201, -1.99, 8.311], [-7.201, -5.971, 8.311], [-1.571, -1.99, 8.311], [-4.484, -5.971, 8.116], [-4.484, 1.991, 8.116], [-4.484, -1.99, 8.116], [-8.445, -3.981, 9.638], [-2.815, 0.0, 9.638], [-2.815, -3.981, 9.638], [-5.63, -1.99, 9.638], [-5.63, -5.971, 9.638], [-5.63, 1.99, 9.638], [-5.63, -3.981, 9.638], [0.0, 0.0, 9.638], [-5.63, 0.0, 9.638], [-4.298, -5.946, 11.106], [-4.283, 1.932, 11.091], [-4.289, -1.975, 11.143], [-7.106, -1.931, 11.105], [-7.113, -6.027, 11.008], [-1.519, -1.978, 11.119], [-5.709, -3.966, 12.246], [-0.029, -0.045, 12.279], [-5.73, 0.011, 12.271], [-8.522, -1.999, 12.479], [-8.395, -5.905, 12.491], [-2.871, -1.956, 12.574], [-8.556, -3.994, 12.291], [-2.931, 0.043, 12.752], [-2.965, -3.99, 12.682], [-7.114, -2.45, 13.881], [-6.672, -5.976, 13.574], [-1.189, -1.929, 13.826], [-6.494, 3.546, 15.206], [-9.385, -0.238, 14.909], [-5.582, 1.052, 15.09], [-13.196, -1.625, 15.173], [-8.557, -2.936, 15.158], [-10.208, 2.378, 15.18], [-9.022, 4.285, 14.85], [-11.655, 0.521, 15.186], [-8.046, 1.675, 15.264], [-4.092, 3.035, 15.185], [-10.792, -2.218, 14.984], [-6.945, -0.984, 15.199], [-8.441, 3.05, 17.117], [-11.236, -0.938, 17.049], [-7.52, 0.371, 17.111], [-9.38, 5.685, 17.109], [-10.328, -3.57, 17.125], [-12.189, 1.712, 17.106], [-7.06, 5.015, 17.047], [-9.851, 1.017, 17.152], [-6.087, 2.402, 17.086], [-13.587, -0.265, 17.138], [-8.932, -1.606, 17.048], [-10.759, 3.73, 17.126], [-6.566, 3.698, 19.126], [-9.38, -0.283, 19.126], [-5.627, 1.044, 19.126], [-13.134, -1.61, 19.126], [-8.442, -2.937, 19.126], [-10.319, 2.371, 19.126], [-8.911, 4.362, 19.126], [-11.726, 0.381, 19.126], [-7.973, 1.708, 19.126], [-4.22, 3.035, 19.126], [-10.788, -2.273, 19.126], [-7.035, -0.946, 19.126], [-8.442, 3.035, 21.208], [-11.257, -0.946, 21.208], [-7.504, 0.381, 21.208], [-9.38, 5.689, 21.208], [-10.319, -3.6, 21.208], [-12.195, 1.708, 21.208], [-7.035, 5.025, 21.208], [-9.85, 1.044, 21.208], [-6.096, 2.371, 21.208], [-13.603, -0.283, 21.208], [-8.911, -1.61, 21.208], [-10.788, 3.698, 21.208]]}, "structure_relaxed_by_DFT": {"cell_angstrom": [[-5.63, 3.981, 0.0], [-5.63, -7.962, 0.0], [0.0, 0.0, 26.708]], "elements": ["O", "O", "O", "K", "K", "K", "Ta", "Ta", "Ta", "O", "O", "O", "O", "O", "O", "O", "O", "O", "K", "K", "K", "Ta", "Ta", "Ta", "O", "O", "O", "O", "O", "O", "O", "O", "O", "K", "K", "K", "Ta", "Ta", "Ta", "O", "O", "O", "O", "O", "O", "Cr", "Cr", "Cr", "Cr", "Cr", "Cr", "Cr", "Cr", "Cr", "Cr", "Cr", "Cr", "Cr", "Cr", "Cr", "Cr", "Cr", "Cr", "Cr", "Cr", "Cr", "Cr", "Cr", "Cr", "Cr", "Cr", "Cr", "Cr", "Cr", "Cr", "Cr", "Cr", "Cr", "Cr", "Cr", "Cr", "Cr", "Cr", "Cr", "Cr", "Cr", "Cr", "Cr", "Cr", "Cr", "Cr", "Cr", "Cr"], "positions_angstrom": [[-7.294, -1.99, 5.5], [-7.294, -5.971, 5.5], [-1.664, -1.99, 5.5], [-5.757, -3.981, 6.348], [-0.127, 0.0, 6.348], [-5.757, 0.0, 6.348], [-8.39, -1.991, 6.911], [-8.39, -5.972, 6.911], [-2.76, -1.991, 6.911], [-8.741, -3.981, 6.815], [-3.111, 0.0, 6.815], [-3.111, -3.981, 6.815], [-7.201, -1.99, 8.311], [-7.201, -5.971, 8.311], [-1.571, -1.99, 8.311], [-4.484, -5.971, 8.116], [-4.484, 1.991, 8.116], [-4.484, -1.99, 8.116], [-8.445, -3.981, 9.638], [-2.815, 0.0, 9.638], [-2.815, -3.981, 9.638], [-5.63, -1.99, 9.638], [-5.63, -5.971, 9.638], [-5.63, 1.99, 9.638], [-5.63, -3.981, 9.638], [0.0, 0.0, 9.638], [-5.63, 0.0, 9.638], [-4.294, -5.936, 11.094], [-4.282, 1.933, 11.077], [-4.284, -1.981, 11.128], [-7.096, -1.915, 11.092], [-7.106, -6.019, 10.992], [-1.515, -1.986, 11.096], [-5.696, -3.961, 12.257], [-0.036, -0.057, 12.274], [-5.708, 0.021, 12.294], [-8.498, -2.034, 12.429], [-8.39, -5.918, 12.478], [-2.856, -1.979, 12.53], [-8.557, -3.991, 12.251], [-2.913, 0.035, 12.705], [-2.945, -3.998, 12.687], [-7.124, -2.421, 13.844], [-6.663, -5.969, 13.551], [-1.227, -1.927, 13.798], [-6.484, 3.637, 15.208], [-9.327, -0.242, 14.883], [-5.572, 1.127, 15.109], [-13.154, -1.643, 15.209], [-8.488, -2.917, 15.186], [-10.207, 2.367, 15.186], [-8.944, 4.295, 14.83], [-11.669, 0.489, 15.219], [-7.996, 1.694, 15.299], [-4.096, 3.019, 15.165], [-10.772, -2.205, 14.966], [-6.921, -0.953, 15.237], [-8.404, 3.062, 17.28], [-11.205, -0.929, 17.231], [-7.46, 0.394, 17.283], [-9.339, 5.696, 17.264], [-10.285, -3.571, 17.257], [-12.152, 1.726, 17.3], [-6.995, 5.046, 17.243], [-9.806, 1.044, 17.294], [-6.047, 2.39, 17.288], [-13.563, -0.261, 17.287], [-8.892, -1.596, 17.224], [-10.722, 3.731, 17.265], [-6.523, 3.716, 19.388], [-9.338, -0.265, 19.388], [-5.584, 1.062, 19.388], [-13.091, -1.592, 19.388], [-8.399, -2.919, 19.388], [-10.276, 2.389, 19.388], [-8.868, 4.379, 19.388], [-11.684, 0.398, 19.388], [-7.93, 1.725, 19.388], [-4.177, 3.052, 19.388], [-10.745, -2.256, 19.388], [-6.992, -0.929, 19.388], [-8.399, 3.052, 21.471], [-11.214, -0.929, 21.471], [-7.461, 0.398, 21.471], [-9.338, 5.706, 21.471], [-10.276, -3.583, 21.471], [-12.153, 1.725, 21.471], [-6.992, 5.043, 21.471], [-9.807, 1.062, 21.471], [-6.054, 2.389, 21.471], [-13.56, -0.265, 21.471], [-8.868, -1.592, 21.471], [-10.745, 3.716, 21.471]]}, "notes_on_the_results": {"known_limit": "The work to part is the strained film's, while the metal's surface energy is the unstrained one. The contact angle, the cap on the work of adhesion and any interface energy therefore mix the two, and may be biased where the strain changes the film's area by over 5%, as it does in this cell. The size of that bias wasn't calculated. "}, "run_times": ["search of a film's placings with PET-MAD (93 atoms): 152 s on 16 vCPUs (AMD EPYC).", "r²SCAN+rVV10 relaxation of a slab in our DFT code, 6 runs (45 to 93 atoms): 40 to 688 s each on 16 vCPUs (AMD EPYC, Intel Xeon).", "r²SCAN+rVV10 levels of a slab in our DFT code (93 atoms): 164 s on 16 vCPUs (Intel Xeon)."]}